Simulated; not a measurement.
{"formula": "Ni3Sn", "space_group": "Pm-3m", "property": "phonon-limited electrical resistivity", "method": {"name": "Harmonic phonons and their coupling to the electrons by linear response in PBEsol, with spin–orbit coupling, and then the Boltzmann equation, whose result our own script scales to the converged plasma energy", "program": "dft", "known_error": "In our tests on 16 heavy metals it gave 0.6 to 1.3 times the measured resistivities, and typically 0.85 times."}, "notes": ["The mesh of phonons stands for a supercell 13 Å wide. The electrons' smearing of 0.4 eV, with which the phonons were calculated, can hide a weak charge-density wave. For the sums over the Fermi surface, the phonons and their coupling were interpolated onto a much denser mesh.", "The wire is a square one along an edge of the cubic cell, whose walls scatter every electron diffusely. Wires in other directions may differ: in our two tests on cubic metals, they gave up to 7% more in NiAl, and about twice as much in ReO₃.", "Spin fluctuations are left out, and if they are strong here they would add to the resistivity.", "In our tests on 19 superconductors, which were without spin–orbit coupling, λ in PBEsol missed the value inferred from experiment by a factor of 1.4 on average.", "It's in PBEsol since we don't run r²SCAN's linear response with spin–orbit coupling."], "caution": "Some of these results are doubtful; see the notes after them.", "values": {"resistivity_300K_microohm_cm": 33, "resistivity_rise_300K_percent_per_K": 0.36, "resistivity_77K_microohm_cm": 5.0, "resistivity_of_8nm_wire_along_best_of_three_axes_300K_microohm_cm": 79, "current_weighted_mean_free_path_300K_nm": 19, "drude_lifetime_300K_fs": 51, "electronic_thermal_conductivity_by_wiedemann_franz_300K_W_per_m_K": 22, "plasma_energy_eV": 1.7, "root_mean_square_fermi_speed_1e6_m_per_s": 0.13, "states_of_both_spins_at_fermi_level_per_eV_per_atom": 0.78, "electron_phonon_coupling_lambda": 0.11, "transport_electron_phonon_coupling": 0.14, "phonon_energy_below_which_half_of_the_transport_coupling_lies_meV": 17, "phonon_energy_below_which_half_of_the_resistivity_at_77K_lies_meV": 16}, "measured": ["Measured on Ni3Sn (P63/mmc): resistivity 6.5 μΩ cm (single crystal, 300 K, resistivity with current along c)."], "structure": {"cell": {"a": 3.688}, "sites": [["Ni", "3c", 0, 0.5, 0.5], ["Sn", "1a", 0, 0, 0]], "relaxed_in": "r²SCAN", "starting_structure": "a measured one from the Crystallography Open Database"}, "ground_state": {"method": "r²SCAN", "program": "dft", "energy_above_hull_meV_per_atom": 6, "magnetic_order": "none"}, "notes_on_the_results": {"notes": ["The values aren't for the structure given, but for the one to which it relaxes again in PBEsol without spin–orbit coupling, where its volume is 0.9% smaller.", "In μΩ cm, the resistivity is 1207 times the transport coupling, λ_tr, over the square of the plasma energy in eV, times 0.96 for how fully 300 K excites the phonons, and times 0.61 for the rest: the current favours the states that scatter least, and the bands change within kT of the Fermi level. The rise with temperature and the value at 77 K are by Ziman's formula, which at 77 K lay 10 to 80% above the full Boltzmann equation in our tests.", "The mean free path isn't scaled to the converged plasma energy, and its convergence with the mesh for the Fermi surface wasn't checked. With an eighth of the points on the mesh for the Fermi surface, the resistivity comes out 2% lower, and the wire's differs by 1%. The density of states on the mesh for the Fermi surface is 5% above the converged one, so λ is probably about as much too high. The figure that is given for the states at the Fermi level is the converged one, and not the mesh's. The phonons' own mesh wasn't refined."]}, "run_times": {"this_property": ["PBEsol single point (4 atoms, 256 k-points): 4 s on 4 vCPUs (AMD EPYC).", "PBEsol relaxation, 2 runs (4 atoms): 6 s (686 k-points, 5 steps) and 13 s (4,394 k-points, 4 steps) on 4 vCPUs (AMD EPYC).", "PBEsol+SOC DFPT electron–phonon coupling with its ground state, Boltzmann resistivity and Eliashberg equations (4 atoms, 864 k-points, 32-point q-mesh, 16,384-point fine k- and q-mesh): 21 min on 60 vCPUs (Intel Xeon).", "Together these used 21 vCPU-hours."]}}